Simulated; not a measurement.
{"material": "amorphous Si₅₅H₄₅ at 2.042 g/cm³", "family": "covalent amorphous films", "design": {"base": "Si", "second": "H", "second_percent": 45, "third": null, "third_percent": 0, "fourth": null, "fourth_percent": 0, "packing": 99}, "nominal_atomic_percent": {"H": 45.0, "Si": 55.0}, "method": "One cell of this glass, which learned potentials quenched from the melt and DFT then relaxed. One cell's values scatter about the glass's. Springs hindered gas molecules from forming while it was hot, and where there is Si they also hinder any O from bonding to C or H. The density is an input. So fast a quench leaves far more dangling bonds than a real film has, and the composition may really crystallise or unmix. VASP then calculated the cells in r²SCAN+rVV10 at one k-point, without spin. A cell counts as relaxed if no force is over 0.15 eV/Å. A learned potential proposes how the ions follow a strain or a field, and directions in which it slides are pinned. That can leave one cell's modulus a fifth too high. The moduli are Voigt's averages, an upper bound. Neighbours are counted within 0.4 Å of the sum of their covalent radii but not across four-membered rings, and their means are over the atoms other than hydrogen. The mean bond length averages each kind of bond's median, and leaves out bonds to hydrogen. The formation energy is from the elements' crystals and molecules, whose runs had their own cutoff and k-meshes, with no correction. The electrons' responses are plain r²SCAN's. The spectrum is of independent electrons on a finer mesh, with the empty bands raised by HSE06's shift. The index is at 633 nm, from ε∞ in a finite field, with that spectrum's dispersion. A defect's absorption can pull a cell's index below √ε∞.", "check_against_measurements": {"summary": "Against measurements on deposited films, at their measured densities, this method's mean error, and its root-mean-square error in a change, were: Young's modulus 15% high and 31% (9 cases, and 4 with no value); index 31% high and 76% (10 cases, and 7 with no value); dielectric constant κ 4% low and 23% (13 cases, and 1 with no value). Over amorphous materials of all sorts, they were 1% high and 2% for 50 bond lengths, and 1% high and 13% for 53 coordination numbers. The index did no better than predicting no change. No formation energy or thermal conductivity was compared.", "properties": {"Young's modulus": {"bar": "missed, with an error in a change of 31%, against a bar of 22% and 143% for predicting no change", "least_change_taken_as_resolved": "37%"}, "dielectric constant κ": {"bar": "missed, with an error in a change of 23%, against a bar of 15% and 40% for predicting no change", "least_change_taken_as_resolved": "27%"}, "mean bond length": {"bar": "missed, with an error in a change of 2.7% among films, against a bar of 2% and 22% for predicting no change", "least_change_taken_as_resolved": "4%"}, "mean coordination number": {"bar": "missed, with an error in a change of 13% (15% among films), against a bar of 10% and 69% for predicting no change", "least_change_taken_as_resolved": "17%"}}, "failed": {"refractive index": "an error in a change of 76%, against a bar of 3.5% and 18% for predicting no change"}}, "atoms_in_the_cell": {"H": 66, "Si": 80}, "density_g_per_cm3": 2.042, "youngs_modulus_gpa": 70.198, "mean_coordination": 4.025, "mean_bond_length_angstrom": 2.316, "formation_energy_ev_per_atom": 0.192, "pressure_gpa": 5.343, "static_dielectric_constant": 11.626, "refractive_index": 3.173, "bulk_modulus_gpa": 54.53, "shear_modulus_gpa": 27.305, "electronic_dielectric_constant": 9.571, "hse06_gap_between_levels_at_gamma_ev": 1.023, "failures": [], "structure_from_the_learned_potential": {"cubic_cell_side_angstrom": 12.345, "positions_angstrom": {"H": [[5.246, 6.432, 6.915], [12.029, 1.448, 10.095], [1.984, 5.094, 9.912], [6.467, 9.685, 11.242], [6.678, 9.354, 0.871], [3.972, 3.119, 4.798], [4.917, 11.44, 11.59], [5.311, 10.564, 5.736], [7.517, 6.298, 6.566], [8.275, 9.086, 2.516], [7.496, 3.959, 5.242], [5.236, 0.636, 6.808], [7.983, 3.344, 9.215], [1.738, 2.905, 9.068], [6.037, 11.183, 3.535], [8.153, 0.024, 7.983], [1.936, 0.635, 9.55], [2.282, 7.447, 10.371], [1.914, 11.908, 7.687], [10.524, 9.356, 11.172], [1.4, 1.685, 7.187], [6.373, 11.161, 1.127], [10.197, 0.297, 9.008], [4.192, 12.091, 9.476], [4.072, 8.44, 6.491], [0.729, 11.608, 11.202], [8.761, 9.688, 0.44], [3.745, 1.885, 8.586], [8.949, 7.863, 9.175], [10.878, 4.617, 10.087], [3.007, 4.299, 12.024], [4.656, 3.594, 7.066], [0.587, 4.191, 11.27], [4.208, 12.168, 4.13], [9.1, 3.192, 10.891], [6.941, 4.083, 7.277], [11.447, 10.033, 9.617], [6.051, 0.424, 10.194], [8.31, 1.014, 10.392], [4.213, 11.72, 7.494], [2.63, 11.139, 11.04], [8.748, 5.852, 10.898], [3.892, 5.36, 9.726], [6.99, 9.037, 7.337], [6.05, 2.146, 8.403], [6.247, 11.253, 7.783], [8.042, 5.74, 9.043], [10.107, 2.419, 9.132], [6.64, 2.381, 10.854], [10.061, 11.986, 11.096], [6.317, 0.463, 4.663], [7.02, 7.46, 10.471], [3.194, 2.482, 6.914], [5.855, 2.545, 5.58], [1.419, 10.39, 9.375], [12.2, 9.009, 0.081], [6.369, 7.181, 8.207], [3.686, 10.76, 2.893], [9.413, 10.902, 8.227], [4.787, 5.885, 11.988], [3.266, 11.724, 1.042], [1.651, 2.831, 5.182], [12.072, 7.798, 10.232], [4.725, 7.788, 9.917], [7.729, 1.934, 3.619], [10.663, 9.645, 0.94]], "Si": [[11.818, 4.079, 12.237], [7.306, 6.449, 3.461], [0.763, 5.04, 5.168], [8.918, 6.753, 12.059], [10.899, 6.051, 0.664], [9.009, 2.878, 8.254], [5.364, 3.549, 2.791], [1.485, 4.951, 2.96], [5.745, 8.3, 1.31], [10.091, 4.509, 7.093], [10.488, 0.515, 12.223], [2.326, 5.37, 6.853], [8.764, 3.423, 1.533], [6.804, 6.461, 9.41], [9.337, 12.163, 1.737], [6.65, 4.154, 1.006], [1.035, 0.191, 3.645], [7.283, 0.112, 10.953], [0.733, 7.144, 2.655], [12.291, 1.598, 6.94], [2.981, 2.247, 5.475], [4.026, 6.975, 4.089], [0.4, 0.003, 0.101], [9.492, 6.832, 4.216], [9.847, 7.919, 7.984], [4.529, 5.639, 5.893], [0.219, 7.638, 0.49], [1.453, 4.325, 8.765], [11.569, 5.003, 8.822], [10.784, 10.327, 2.233], [2.641, 9.863, 2.35], [11.798, 6.895, 4.536], [6.338, 4.633, 4.589], [5.778, 3.548, 8.016], [2.183, 8.351, 3.986], [8.549, 10.478, 5.182], [0.323, 3.265, 1.911], [9.966, 2.76, 12.003], [11.629, 0.622, 8.93], [0.586, 8.536, 5.658], [2.961, 11.209, 6.909], [1.647, 1.943, 0.352], [3.914, 10.428, 11.208], [11.916, 7.276, 8.848], [9.372, 9.076, 3.531], [8.361, 1.082, 6.968], [9.744, 10.003, 7.095], [3.631, 8.874, 0.518], [6.288, 10.255, 4.669], [7.093, 6.405, 1.129], [3.71, 5.206, 2.535], [7.1, 0.103, 0.983], [3.154, 8.99, 7.536], [2.952, 12.338, 4.904], [7.568, 10.211, 10.38], [10.044, 5.077, 2.644], [2.253, 7.32, 11.854], [8.995, 6.412, 6.45], [9.53, 0.262, 5.12], [11.571, 3.436, 5.723], [3.474, 5.573, 0.264], [6.453, 9.928, 8.393], [9.155, 1.613, 3.199], [6.299, 1.191, 5.957], [5.874, 8.239, 3.629], [2.21, 2.004, 2.75], [3.372, 0.954, 9.667], [3.697, 0.774, 1.306], [5.266, 4.832, 9.83], [10.948, 3.096, 3.525], [0.647, 11.019, 2.004], [11.965, 10.405, 6.565], [5.654, 3.296, 11.479], [11.828, 0.02, 5.354], [5.622, 1.223, 2.491], [0.105, 10.786, 8.823], [9.135, 9.011, 11.522], [4.504, 9.155, 9.364], [3.732, 1.985, 11.677], [1.454, 7.469, 7.485]]}}, "structure_relaxed_by_dft": {"cubic_cell_side_angstrom": 12.345, "positions_angstrom": {"H": [[5.354, 6.505, 6.965], [12.061, 1.566, 9.99], [2.173, 4.48, 10.06], [6.499, 9.723, 11.25], [6.609, 9.387, 0.807], [3.956, 2.824, 4.292], [4.942, 11.393, 11.658], [5.255, 10.255, 5.819], [7.527, 6.291, 6.705], [8.329, 9.114, 2.556], [7.492, 3.923, 5.337], [5.094, 1.025, 7.319], [8.021, 3.503, 9.31], [1.563, 2.754, 8.565], [5.93, 11.139, 3.641], [8.234, 0.077, 7.962], [2.041, 0.515, 9.543], [2.285, 7.18, 10.324], [2.06, 12.013, 7.698], [10.589, 9.646, 11.26], [1.479, 1.527, 6.813], [6.491, 11.138, 1.26], [10.289, 0.372, 8.802], [4.322, 12.06, 9.271], [4.05, 8.427, 6.536], [0.495, 11.115, 11.067], [8.704, 9.921, 0.461], [3.677, 1.903, 8.522], [8.976, 7.957, 9.243], [10.951, 4.662, 10.162], [2.953, 4.133, 0.009], [4.62, 3.437, 7.175], [0.553, 4.731, 11.426], [3.998, 11.974, 3.99], [9.305, 3.306, 11.011], [6.884, 4.159, 7.354], [11.441, 10.089, 9.484], [5.982, 0.455, 10.396], [8.256, 1.107, 10.4], [4.324, 11.674, 7.187], [2.633, 11.15, 11.047], [8.932, 6.122, 10.877], [3.853, 5.599, 9.739], [7.005, 9.032, 7.347], [6.108, 2.331, 8.698], [6.315, 11.302, 7.75], [8.054, 5.758, 9.188], [10.079, 2.41, 9.2], [6.612, 2.506, 10.801], [9.972, 12.067, 10.953], [5.988, 12.291, 5.428], [7.052, 7.529, 10.604], [3.259, 2.612, 6.581], [5.74, 2.321, 5.405], [1.455, 10.389, 9.21], [12.185, 8.885, 0.007], [6.451, 7.275, 8.301], [3.799, 10.716, 2.614], [9.442, 10.95, 8.245], [4.751, 5.744, 12.113], [3.41, 11.841, 0.997], [1.659, 2.826, 4.815], [12.066, 7.899, 10.29], [4.767, 7.857, 9.89], [5.981, 0.689, 3.677], [10.576, 9.201, 1.109]], "Si": [[12.187, 3.756, 12.298], [7.366, 6.408, 3.451], [0.801, 5.15, 5.338], [9.072, 6.915, 12.122], [10.934, 5.924, 0.713], [9.008, 2.965, 8.345], [5.483, 3.619, 2.786], [1.574, 5.205, 3.167], [5.747, 8.276, 1.264], [10.162, 4.557, 7.191], [10.548, 0.47, 12.105], [2.398, 5.48, 6.989], [8.712, 3.398, 1.638], [6.845, 6.546, 9.517], [9.532, 12.108, 1.686], [6.668, 4.225, 0.927], [0.868, 0.077, 3.506], [7.303, 0.128, 10.977], [0.753, 7.298, 2.699], [12.345, 1.584, 6.786], [2.947, 2.2, 5.197], [4.07, 7.053, 4.16], [0.424, 12.099, 12.186], [9.502, 6.893, 4.334], [9.852, 7.976, 8.036], [4.592, 5.718, 5.96], [0.232, 7.541, 0.495], [1.507, 4.217, 8.76], [11.662, 5.052, 8.917], [10.833, 10.158, 2.211], [2.687, 9.801, 2.272], [11.815, 6.944, 4.586], [6.369, 4.634, 4.653], [5.729, 3.639, 8.123], [2.236, 8.465, 4.053], [8.485, 10.568, 5.218], [0.488, 3.547, 2.149], [10.097, 2.768, 12.143], [11.727, 0.698, 8.826], [0.584, 8.613, 5.692], [2.963, 11.239, 6.821], [1.404, 1.864, 12.138], [3.912, 10.425, 11.239], [11.927, 7.349, 8.916], [9.376, 9.135, 3.641], [8.258, 1.226, 7.023], [9.726, 10.046, 7.101], [3.61, 8.75, 0.444], [6.249, 10.181, 4.728], [7.193, 6.454, 1.087], [3.784, 5.254, 2.654], [7.27, 0.039, 0.998], [3.162, 9.067, 7.557], [2.787, 12.266, 4.784], [7.594, 10.24, 10.372], [10.023, 5.107, 2.677], [2.23, 7.164, 11.818], [8.998, 6.436, 6.544], [9.288, 0.443, 5.067], [11.619, 3.514, 5.773], [3.429, 5.489, 0.401], [6.495, 9.973, 8.377], [9.392, 1.635, 3.069], [6.091, 1.164, 6.254], [5.93, 8.226, 3.58], [1.792, 1.7, 2.144], [3.473, 0.888, 9.586], [3.799, 0.889, 1.322], [5.2, 5.009, 9.868], [11.048, 3.195, 3.566], [0.669, 10.87, 1.837], [11.918, 10.507, 6.488], [5.58, 3.368, 11.427], [11.621, 0.077, 5.21], [5.796, 1.318, 2.358], [0.129, 10.857, 8.74], [9.218, 9.203, 11.604], [4.54, 9.235, 9.362], [3.729, 1.929, 11.613], [1.459, 7.575, 7.556]]}}, "run_times": ["melt and quenches on learned NEPs in LAMMPS, and an anneal on PET-MAD-S 1.6, 6 runs (146 to 147 atoms): 3,704 to 7,616 s each on 4 vCPUs (AMD EPYC, Intel Xeon).", "r²SCAN+rVV10 relaxation in VASP, 6 runs (146 to 147 atoms): 294 to 981 s each on 16 vCPUs (AMD EPYC, Intel Xeon).", "r²SCAN response to a field in VASP, 3 runs (146 to 147 atoms): 892 to 1,411 s each on 16 vCPUs (AMD EPYC).", "r²SCAN+rVV10 force constants in VASP, 3 runs (146 to 147 atoms): 467 to 565 s each on 16 vCPUs (AMD EPYC, Intel Xeon).", "r²SCAN+rVV10 elastic constants in VASP, 6 runs (146 to 147 atoms): 502 to 735 s each on 16 vCPUs (AMD EPYC, Intel Xeon).", "HSE06 levels in VASP, 4 runs (146 to 147 atoms): 49 to 101 s each on 16 vCPUs (AMD EPYC, Intel Xeon).", "r²SCAN optical spectrum in VASP, 4 runs (146 to 147 atoms): 211 to 523 s each on 16 vCPUs (AMD EPYC, Intel Xeon).", "r²SCAN response to a field in VASP, with no result: 54 s on 16 vCPUs (AMD EPYC)."]}